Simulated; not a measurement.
{"subject": "a clean grain boundary", "material": "Cu (fcc)", "boundary": "Σ9 (221)[1-10] symmetric tilt boundary", "method": "Plane-wave PAW DFT in our DFT code, at 0 K, without vibrations or spin–orbit coupling. The cell is a periodic bicrystal of 40 atoms, with two equivalent boundaries about 12 Å apart. r²SCAN relaxed its atoms (to 0.01 eV/Å, from a shaken start in place of the program's test for saddles) and its third vector, with the other two held at r²SCAN's bulk lattice. The boundary's energy is the bicrystal's excess over the perfect crystal, on the same k-points in the plane. The work of separation is the energy to part one boundary into two faces in the same repeat, so it has no plastic work and no larger reconstruction. The faces are as the cut leaves them, and may keep part of the boundary. r²SCAN relaxed the faces on a coarser mesh, and their energy is on the bicrystal's. The values in PBEsol and RPBE are single points on r²SCAN's structures, scaled evenly to each method's own bulk volume. The bicrystal's mesh has 168 k-points, a Gaussian smearing of 0.15 eV is extrapolated to none, and the smooth cutoff's middle is 450 eV in r²SCAN, 450 eV in PBEsol and 450 eV in RPBE. The search for lower electronic states was on for these energies.", "search": "Potentials only proposed the structures. 1,177 trials, many with annealing, varied the grains' slide and the boundary's number of atoms, in repeats of up to 5 coincidence cells. Most ran on the learned potential NEP89, and the learned potential PET-MAD ranked the best. The first two searches, which were independent, ended on the same energy. r²SCAN relaxed 4 candidates, and this is the lowest that ended soundly, or the simplest within 0.003 J/m² plus 0.7% of it. The cut is the weakest that the potential found among 21 flat and wavy ones.", "lab_check": "This sort missed its lab check, of clean boundaries in metals. The median of three of our higher-energy boundaries stood for a polycrystal. The energies were measured hot, and ours are at 0 K. Works of separation are unchecked.", "our_tests": "These are of samples from all our crystals. Of 62 boundaries searched again, about three times as long and from other seeds, 4 fell by 3 to 5% in energy and no other by over 1%. In 30, grains 1.7 times as thick changed the energy by 1.3% on average (at most 6.5%), and the excess volume by 0.03 Å (10% of its mean). Relaxing 13 again, with no symmetry and the program's own tolerances and test for saddles, left 12 within 0.5%, while one grain of the other transformed. On six, VASP's r²SCAN was within 3% of our DFT code's in the work of separation, and in the energy within 4%, or 0.003 J/m² for a twin of 0.02.", "geometry": {"relation": "The upper grain is the lower one turned by 180° about the boundary's normal.", "disorientation_deg": 38.9, "lower_grain's_directions": {"x": "[1-10]", "y": "[11-4]"}, "r²SCAN_lattice_constants_A": [3.576, 3.576, 3.576], "in_series": ["symmetric tilt about [1-10], at 141.1° (the tilt angle, which is 0° on (001))", "the misorientation of the (114) twin, on other planes through [1-10], at 90.0° (the plane's inclination to (114))"]}, "boundary_energy_J_m2": {"r²SCAN": 0.876, "PBEsol": 0.931, "RPBE": 0.714}, "work_of_separation_J_m2": {"r²SCAN": 2.66, "PBEsol": 2.78, "RPBE": 1.83}, "agreement": "The methods agree on the sign of the boundary's energy, and span 25% of r²SCAN's value. The methods agree on the sign of the work of separation, and span 36% of r²SCAN's value.", "r²SCAN_form": {"about": "A bond joins atoms within 3.05 Å. An atom is disturbed if its nearest shells, of twelve or more atoms, lie, as a root mean square, over a tenth of the shortest bond from their places in either grain. A hole's radius is the distance from its middle to the nearest nucleus. Counts are for one boundary.", "excess_volume_A3_per_A2": 0.25, "repeat_in_coincidence_cells": 1, "repeat's_area_A2": 19.2, "the_boundary's_plane_is": "a glide plane", "disturbed_atoms_per_nm2": 41.7, "net_bonds_missing_per_nm2": 31.3, "bonds_cut_in_separation_per_nm2": 31.3, "shortest_distances_A": {"bicrystal": {"Cu–Cu": 2.36}, "bulk": {"Cu–Cu": 2.53}}, "roomiest_hole's_radius_A": {"bicrystal": 1.96, "bulk": 1.79}}, "r²SCAN_sites": {"about": "The 4 most disturbed of the boundary's unlike sites, and then the bulk's.", "columns": ["element", "height_over_the_boundary_A", "in_each_repeat", "bonds", "shortest_bond_A", "mean_bond_A", "voronoi_volume_A3", "bader_charge_e"], "rows": [["Cu", 0.54, 2, 10, 2.36, 2.47, 11.7, -0.05], ["Cu", 1.56, 2, 11, 2.49, 2.53, 12.1, 0.0], ["Cu", 1.05, 2, 10, 2.36, 2.5, 12.4, 0.03], ["Cu", 2.22, 2, 11, 2.47, 2.51, 12.0, 0.0], ["Cu", "bulk", null, 12, 2.53, 2.53, 11.4, 0.0]]}, "r²SCAN_other_forms": [{"repeat_in_coincidence_cells": 1, "boundary_energy_J_m2": 0.917, "excess_volume_A3_per_A2": 0.33}], "r²SCAN_structure": {"about": "The relaxed bicrystal, in Cartesian Å. One boundary lies at z = 12.17, and the other at about 0.", "cell": [[2.528, 0.0, 0.0], [0.0, 7.585, 0.0], [0.0, 0.0, 24.346]], "atoms": ["Cu 0.00 0.87 0.54", "Cu 1.26 2.91 1.05", "Cu 0.00 5.09 1.56", "Cu 1.26 7.14 2.22", "Cu 0.00 1.67 2.86", "Cu 1.26 3.81 3.39", "Cu 0.00 5.90 3.99", "Cu 1.26 0.41 4.62", "Cu 0.00 2.54 5.19", "Cu 1.26 4.64 5.77", "Cu 0.00 6.73 6.40", "Cu 1.26 1.26 6.98", "Cu 0.00 3.39 7.55", "Cu 1.26 5.48 8.18", "Cu 0.00 7.57 8.79", "Cu 1.26 2.12 9.31", "Cu 0.00 4.24 9.96", "Cu 1.26 6.29 10.62", "Cu 0.00 0.88 11.12", "Cu 1.26 2.93 11.63", "Cu 0.00 6.72 12.72", "Cu 1.26 4.67 13.22", "Cu 0.00 2.50 13.73", "Cu 1.26 0.44 14.39", "Cu 0.00 5.91 15.03", "Cu 1.26 3.78 15.56", "Cu 0.00 1.68 16.16", "Cu 1.26 7.18 16.79", "Cu 0.00 5.05 17.37", "Cu 1.26 2.94 17.95", "Cu 0.00 0.85 18.57", "Cu 1.26 6.33 19.15", "Cu 0.00 4.20 19.73", "Cu 1.26 2.11 20.36", "Cu 0.00 0.02 20.96", "Cu 1.26 5.47 21.49", "Cu 0.00 3.35 22.13", "Cu 1.26 1.29 22.79", "Cu 0.00 6.71 23.30", "Cu 1.26 4.66 23.80"]}, "run_times": ["search for the boundary's low forms, on the learned potential NEP89 (in LAMMPS) and the learned potential PET-MAD, 2 runs: 498 to 499 s each on 16 vCPUs (AMD EPYC).", "r²SCAN relaxation of the bulk, in our DFT code (1 atoms): 13 s on 16 vCPUs (AMD EPYC).", "r²SCAN relaxation of one form of the boundary, with single points of it and of the perfect crystal, in our DFT code, 4 runs (40 atoms): 75 to 108 s each on 16 vCPUs (AMD EPYC).", "search for the boundary's lowest vacancy and self-interstitial, on the search's potentials (160 atoms): 69 s on 16 vCPUs (AMD EPYC).", "r²SCAN relaxation of the boundary's supercell, in our DFT code, 2 runs (160 atoms): 30 to 85 s each on 16 vCPUs (AMD EPYC).", "search for the weakest cut, on the learned potential PET-MAD (40 atoms): 32 s on 16 vCPUs (Intel Xeon).", "r²SCAN relaxation and single point of the cleaved cell, in our DFT code (40 atoms): 297 s on 16 vCPUs (AMD EPYC).", "r²SCAN single points of the bicrystal and the perfect crystal, in our DFT code, 2 runs (21 to 40 atoms): 234 to 386 s each on 16 vCPUs (AMD EPYC).", "PBEsol relaxation of the bulk, in our DFT code (1 atoms): 12 s on 16 vCPUs (AMD EPYC).", "PBEsol single points of the bicrystal and the perfect crystal, in our DFT code (40 atoms): 148 s on 16 vCPUs (AMD EPYC).", "PBEsol single point of the cleaved cell, in our DFT code (40 atoms): 94 s on 16 vCPUs (AMD EPYC).", "RPBE relaxation of the bulk, in our DFT code (1 atoms): 13 s on 16 vCPUs (AMD EPYC).", "RPBE single points of the bicrystal and the perfect crystal, in our DFT code (40 atoms): 114 s on 16 vCPUs (AMD EPYC).", "RPBE single point of the cleaved cell, in our DFT code (40 atoms): 114 s on 16 vCPUs (AMD EPYC)."]}